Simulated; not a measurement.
{"formula": "La5Ge3", "space_group": "P6_3/mcm", "property": "relaxed structure and ground state", "method": {"name": "revPBE", "program": "dft", "in_general": "The crystal is relaxed with density functional theory in a plane-wave PAW code, using revPBE, a GGA functional, with spin. DFT starts from a learned potential's guess (PET-MAD or PET-OMat) where that lies near the starting structure, and from the starting structure too where the guess goes far. A few collinear magnetic orders are tried wherever a moment survives, and the relaxation keeps the starting symmetry unless such an order lowers it. All this is at 0 K, for perfectly ordered crystals, without zero-point energy, spin–orbit coupling, a Hubbard U or long-range dispersion forces."}, "structure": {"cell": {"a": 9.086, "c": 7.006}, "sites": [["La", "4d", "1/3", "2/3", 0], ["La", "6g", 0.2481, 0, 0.25], ["Ge", "6g", 0.608, 0, 0.25]], "relaxed_in": "revPBE", "starting_structure": "a calculated one from the Materials Project", "before_relaxation": {"space_group": "P6_3/mcm", "cell": {"a": 9.016, "c": 6.963}, "sites": [["La", "4d", "1/3", "2/3", 0], ["La", "6g", 0.2494, 0, 0.25], ["Ge", "6g", 0.6082, 0, 0.25]]}}, "values": {"volume_Å3_per_atom": 31.31, "density_g_per_cm3": 6.05, "formation_energy_eV_per_atom": -0.697, "band_gap_eV": 0.0, "magnetic_order": "none"}, "notes_on_the_results": {"notes": ["Relaxed La₅Ge₃: space group P6_3/mcm, 16 atoms in the primitive cell, 31.31 Å³ per atom, 6.05 g/cm³", "Neighbours: La1 has 6 Ge at 3.30 Å and 8 La (2 at 3.50 and 6 at 3.90 Å). La2 has 5 Ge (2 at 3.12, 1 at 3.27 and 2 at 3.74 Å) and 6 La at 3.90 Å. Ge has 9 La (7 at 3.12 to 3.30 and 2 at 3.74 Å).", "Formation energy: −0.697 eV per atom, from double hcp La (space group P6_3/mmc) and Ge (space group Fd-3m).", "Magnetism: no moments. No lower state came from starting with parallel or opposed spins. The first, coarse run had moments, which died in the relaxation.", "Band gap (revPBE): none, so it is a metal. The density of states at the Fermi level, averaged over about 0.1 eV, is 1.26 per eV per atom."]}, "run_times": {"this_calculation": ["revPBE single point, 13 runs (16 atoms): from 12 s (80 k-points, light settings) to 57 s (36 k-points, spin-polarised) on 4 vCPUs, summing to 7.2 min.", "revPBE single point, 5 runs (spin-polarised, light settings): from 14 s (32 atoms, 48 k-points) to 44 s (16 atoms, 80 k-points) on 16 vCPUs, summing to 2.6 min.", "revPBE relaxation, 2 runs (16 atoms, 150 k-points, spin-polarised, 5 steps): 36 to 61 s each on 16 vCPUs (AMD EPYC).", "revPBE single point with band energies (16 atoms, 150 k-points, bands at 68 k-points): 18 s on 16 vCPUs (AMD EPYC).", "Together these used 1.7 vCPU-hours."]}}